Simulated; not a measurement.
{"reaction": "[Ce(H₂O)₉]⁴⁺ + NO₃⁻ ⇌ [Ce(NO₃)(H₂O)₈]³⁺ + H₂O", "what": "Binding of NO₃⁻, to give Ce(IV) with 1 × nitrate, at a net charge of +3", "ligand": {"name": "nitrate", "as_a_neutral_molecule": "HNO₃", "SMILES_without_its_movable_protons,_and_with_its_donors_numbered": "[O-:1][N+]([O-:2])=[O:3]"}, "about": "An equilibrium in water at 25 °C and infinite dilution, of the sort that decides what wet etches, cleans and polishes dissolve and keep in solution. A complex here has one central atom, and is given in its lowest form found, with whatever number of bound waters that has. Ions and ligands are crossed to fill series, so many of these species would really precipitate, polymerise or react further, or form too slowly to be seen, and none of that is considered.", "series": ["Binding of NO₃⁻, to give M(IV) with 1 × nitrate, at a net charge of +3", "Binding of L, with a charge of −1, to give Ce(IV) with 1 × L, at a net charge of +3", "Binding of NO₃⁻, to give Ce(IV) with n × nitrate, at a net charge of +4 − n"], "method": {"solvent": "There are two models of the water, both inside a continuum. The fuller one gives each solute 12 explicit outer waters, beyond any that are bound to its centre. The other has no outer waters. The continuum has no hydrogen bonds, and hydrates small or highly charged ions too weakly, so without outer waters a reaction that neutralises charge is often too favourable by many powers of ten.", "structures": "The learned potential OrbMol-v2, with a cheap continuum and corrections from DFT, searched the number of bound waters, the donors, the protons' places, the shape and the conformation. The lowest forms were then relaxed in B3LYP-D4 by PySCF, in C-PCM water with SMD's radii, with def2-SVP on H to F, def2-TZVP on heavier atoms (less the main groups' f functions), and diffuse functions on N, chalcogens and halogens. They were ranked by their free energy in ωB97M-V, the main method, less 8 kJ/mol for each bound water, which is our estimate of its gain from outer waters. The lowest was given outer waters, as were any close second and any likely form with one or two more bound waters, which may last only among outer ones. The lowest of those was then taken, by that method and the potential's vibrations, or by DFT's own where those were in doubt. It's used in every method. The model with no outer waters uses the form from which that cluster was begun, which needn't be its own lowest. Except under its clusters, a species is described below as it is with no outer waters.", "outer_waters": "The learned potential searched about 250 arrangements of the outer waters on that form, and B3LYP-D4 relaxed the whole of the likeliest cluster in which the solute keeps its protons and ligands. Its vibrations are from one-sided differences of DFT's forces, less the potential's estimate of their anharmonic error. A solute X has the chemical potential of X(H₂O)₁₂, less that of (H₂O)₁₂ at a twelfth of the liquid's concentration. One minimum so stands for the liquid's many arrangements. Bound waters may come off as it relaxes, which leaves more than 12 outer ones, and those further ones are subtracted at water's own chemical potential. The solute's conformation isn't searched again among the waters, so it may keep an inner hydrogen bond that they would really open. A free ligand, or an ion with only water's ligands, usually has the mean of two or three independent searches. Any CCSD(T) value with outer waters is ωB97M-V's, plus what CCSD(T) changes in the reaction without them, in which each proton is for this counted as H₃O⁺ less H₂O. There is none if a species has another form among the waters.", "free_energies": "All methods share the terms for nuclear motion: a rigid rotor with B3LYP-D4's unscaled harmonic vibrations, from differences of its forces, with Grimme's free-rotor entropy for modes under about 100 cm⁻¹. Small imaginary wavenumbers, which waters' nearly free turns often give, count as real. The terms include the spin's multiplicity and the symmetry number, which for a complex and its clusters is that of its donors on the nearest ideal polyhedron, halved if it's chiral and its ligand isn't. A linear complex has the whole molecule's, if that is larger. Other forms, conformers and orbital degeneracy aren't counted. Solutes are at 1 mol/L, and water is the pure liquid.", "stand_ins": "So it searched again, with a closed-shell element standing in for the centre, for the outer waters of [Ce(H₂O)₉]⁴⁺, and for the forms and outer waters of [Ce(NO₃)(H₂O)₈]³⁺. DFT relaxed both results with the real element, and the second was taken if it was clearly lower or a new form.", "energies": "Final energies are single points by PySCF, in the def2-TZVPD basis with density fitting, in SMD's continuum of water at 25 °C, with SMD18's radii for Br and I and at least 2 Å for each metal. Elements past Kr have def2's scalar-relativistic core potentials, and there is no other relativity, no spin–orbit coupling and no counterpoise correction. The second continuum is C-PCM, with 1.2 times the van der Waals radii (1.32 Å for H, and at least 2.4 Å for metals) and no surface tensions. The values in a vacuum are on the same structures. There most ions with two or more negative charges don't bind their last electrons, which only the basis holds in. Ce has def2-TZVP, with no diffuse functions.", "water": "With outer waters, a water molecule's chemical potential is the step from (H₂O)₁₂ to (H₂O)₁₃, by the means of about 16 searches of each. Without them, it's that of one molecule in the continuum, at 55.34 mol/L.", "properties": "Charges, spins and Wiberg's bond orders are of ωB97M-V's orbitals in SMD, in intrinsic atomic orbitals that are built on the free atoms' Hartree–Fock orbitals. The frontier levels are that calculation's too, where the lowest empty one is often a diffuse state, and the dipole is about the centre of mass.", "tests": "Of 464 species that were searched again with twice the starts, 13 came out over 14 kJ/mol lower with outer waters, which is 2.5 powers of ten in a constant, and 13 as much higher. The largest fall was 25 kJ/mol. Of 925 searches of outer waters on ions that had several, 1 ended over 25 kJ/mol above their middle one, or the lower of two. Such a stray is left out, but wouldn't be noticed in a complex with a ligand, which nearly always has only one. In 189 reactions with no outer waters, ωB97M-V/def2-QZVPPD was 2.9 kJ/mol from the main method on average (4.2% of their free energies' mean size). In 189 reactions with no outer waters, ωB97M-V by Psi4 was 0.9 kJ/mol from the main method on average (1.3% of their free energies' mean size).", "runs": "The runs below include those on rival forms, whose warnings needn't apply to the forms that are used."}, "results": [{"model": "with 12 outer waters", "equation": "[Ce(H₂O)₉]⁴⁺ + NO₃⁻ ⇌ [Ce(NO₃)(H₂O)₈]³⁺ + H₂O", "known_error": "Against 553 binding constants that were measured, or follow from measured constants, ωB97M-V's values with 12 outer waters were 2.5 powers of ten off on average (50% of their mean size), with a mean error of +1.8. The other methods' average misses were: PBE0-D3(BJ) 3.3, r²SCAN-D4 2.9, CCSD(T) 2.5 (on 131). Between like-charged cases that differ only in the ion or the ligand, the 2741 changes were off by 67% of their measured mean size, and 92% of the 1754 of a power of ten or more had the right sign. Within one oxidation state, the 2708 changes were off by 67% of their measured mean size, and 92% of the 1736 of a power of ten or more had the right sign. The check of ωB97M-V, whose marks were 2 powers of ten, 50% and 85%, was missed. For the 270 with a ligand that we class, like this one, as binding by one donor, the mean error was +0.3, with a standard deviation of 1.9. For the 3 with this case's charges, the mean error was +0.4. For the 27 with this ligand, the mean error was +0.6, with a standard deviation of 1.5. Too few have this ion to give an error for those.", "scatter": "Independent searches of one solute's outer waters scatter by about 6 kJ/mol, which here is a standard deviation of about 1.4 in the value.", "log₁₀ K of binding": {"ωB97M-V": -0.6, "PBE0-D3(BJ)": 1.0, "r²SCAN-D4": 1.3}, "agreement": "The 3 methods differ in sign, and span 1.9. They share the structures and the model of the water, whose errors aren't in that spread."}, {"model": "with no outer waters", "equation": "[Ce(H₂O)₉]⁴⁺ + NO₃⁻ ⇌ [Ce(NO₃)(H₂O)₈]³⁺ + H₂O", "known_error": "Against 553 binding constants that were measured, or follow from measured constants, ωB97M-V's values with no outer waters were 9.3 powers of ten off on average (185% of their mean size), with a mean error of +9.3. The other methods' average misses were: PBE0-D3(BJ) 10.0, r²SCAN-D4 10.1, LC-ωPBE-D3(BJ) 10.4, CCSD(T) 9.1 (on 188). Between like-charged cases that differ only in the ion or the ligand, the 2741 changes were off by 121% of their measured mean size, and 93% of the 1754 of a power of ten or more had the right sign. Within one oxidation state, the 2708 changes were off by 120% of their measured mean size, and 93% of the 1736 of a power of ten or more had the right sign. The check of ωB97M-V, whose marks were 2 powers of ten, 50% and 85%, was missed. For the 270 with a ligand that we class, like this one, as binding by one donor, the mean error was +6.9, with a standard deviation of 5.1. For the 3 with this case's charges, the mean error was +13.9. For the 27 with this ligand, the mean error was +2.0, with a standard deviation of 1.7. Too few have this ion to give an error for those.", "log₁₀ K of binding": {"ωB97M-V": 2.6, "PBE0-D3(BJ)": 2.9, "r²SCAN-D4": 4.6, "LC-ωPBE-D3(BJ)": 2.0}, "agreement": "The 4 methods agree in sign, and span 2.6, or 100% of ωB97M-V's value. They share the structures and the model of the water, whose errors aren't in that spread.", "in_another_continuum": {"ωB97M-V in C-PCM": 8.7}}], "free_energy's_parts_kJ_per_mol": {"ωB97M-V energy in a vacuum": -1437.7, "ωB97M-V SMD solvation": 1403.0, "B3LYP-D4 nuclear motion, with spin and symmetry": 20.2, "total with no outer waters": -14.6, "ωB97M-V change to the model with outer waters": 18.0, "total with 12 outer waters": 3.4}, "species": [{"species": "[Ce(H₂O)₉]⁴⁺", "spin": "singlet", "coordination_number": 9, "shape": "tricapped trigonal prismatic", "bonds_to_the_centre": [{"donor": "H₂O", "B3LYP-D4_lengths_Å": [2.429, 2.435, 2.435, 2.436, 2.44, 2.449, 2.452, 2.456, 2.459], "ωB97M-V_bond_orders": [0.47, 0.47, 0.47, 0.47, 0.46, 0.46, 0.44, 0.44, 0.44]}], "ωB97M-V_charges_e": {"Ce": 1.57, "H₂O, on average": 0.27}, "most_positive_proton": {"on": "O", "ωB97M-V_charge_e": 0.445, "B3LYP-D4_bond_length_Å": 0.973}, "ωB97M-V_levels_eV": {"highest filled": -12.824, "lowest empty": -3.709}, "ωB97M-V_dipole_D": 1.84, "ωB97M-V_SMD_solvation_energy_kJ_per_mol": -3161.9, "B3LYP-D4_zero_point_energy_kJ_per_mol": 577.0, "symmetry_number": 6, "searched": {"relaxations by the learned potential": 264, "constitutions ranked by DFT": 10, "forms that DFT began to relax": 6}, "other_forms": [{"form": "[Ce(H₂O)₈]⁴⁺", "spin": "singlet", "shape": "square antiprismatic", "donors": {"H₂O": 8}, "free_energy_above_it_with_no_outer_waters_kJ_per_mol": {"ωB97M-V": 5.7, "PBE0-D3(BJ)": -0.1, "r²SCAN-D4": 8.8, "LC-ωPBE-D3(BJ)": -2.1}}], "forms_compared_with_outer_waters": {"about": "Each is from its own search, and as DFT left it. Their free energies are by ωB97M-V and the learned potential's vibrations, and are unsure by about 10 kJ/mol. ", "forms": [{"form": "[Ce(H₂O)₉]⁴⁺", "spin": "singlet", "shape": "tricapped trigonal prismatic", "donors": {"H₂O": 9}, "free_energy_kJ_per_mol": 0}, {"form": "[Ce(H₂O)₈]⁴⁺", "spin": "singlet", "shape": "square antiprismatic", "donors": {"H₂O": 8}, "free_energy_kJ_per_mol": 7}]}, "its_clusters_with_outer_waters": [{"hydrogen_bonds_given_to_the_outer_waters": 18, "hydrogen_bonds_taken_from_them": 1, "ωB97M-V_charge_on_them_e": 1.22, "B3LYP-D4_bonds_to_the_centre_Å": {"H₂O": [2.387, 2.39, 2.406, 2.432, 2.459, 2.478, 2.481, 2.488, 2.496]}, "ωB97M-V_chemical_potential_less_that_with_no_outer_waters_kJ_per_mol": -79.1}, {"hydrogen_bonds_given_to_the_outer_waters": 18, "hydrogen_bonds_taken_from_them": 1, "ωB97M-V_charge_on_them_e": 1.19, "B3LYP-D4_bonds_to_the_centre_Å": {"H₂O": [2.365, 2.428, 2.446, 2.448, 2.453, 2.468, 2.47, 2.48, 2.505]}, "ωB97M-V_chemical_potential_less_that_with_no_outer_waters_kJ_per_mol": -78.7}]}, {"species": "NO₃⁻", "spin": "singlet", "ωB97M-V_most_negative_donor's_charge_e": -0.6, "ωB97M-V_levels_eV": {"highest filled": -9.76, "lowest empty": 1.329}, "ωB97M-V_dipole_D": 0.0, "ωB97M-V_SMD_solvation_energy_kJ_per_mol": -255.6, "B3LYP-D4_zero_point_energy_kJ_per_mol": 36.6, "symmetry_number": 6, "searched": {"relaxations by the learned potential": 132, "constitutions ranked by DFT": 1, "forms that DFT began to relax": 1}, "its_clusters_with_outer_waters": [{"hydrogen_bonds_given_to_the_outer_waters": 0, "hydrogen_bonds_taken_from_them": 5, "ωB97M-V_charge_on_them_e": -0.22, "ωB97M-V_chemical_potential_less_that_with_no_outer_waters_kJ_per_mol": 8.0}, {"hydrogen_bonds_given_to_the_outer_waters": 0, "hydrogen_bonds_taken_from_them": 5, "ωB97M-V_charge_on_them_e": -0.22, "ωB97M-V_chemical_potential_less_that_with_no_outer_waters_kJ_per_mol": 6.3}, {"hydrogen_bonds_given_to_the_outer_waters": 0, "hydrogen_bonds_taken_from_them": 6, "ωB97M-V_charge_on_them_e": -0.24, "ωB97M-V_chemical_potential_less_that_with_no_outer_waters_kJ_per_mol": 8.5}]}, {"species": "[Ce(NO₃)(H₂O)₈]³⁺", "spin": "singlet", "coordination_number": 9, "shape": "tricapped trigonal prismatic", "bonds_to_the_centre": [{"donor": "O of NO₃", "B3LYP-D4_lengths_Å": [2.364], "ωB97M-V_bond_orders": [0.59]}, {"donor": "H₂O", "B3LYP-D4_lengths_Å": [2.42, 2.451, 2.453, 2.455, 2.462, 2.467, 2.468, 2.485], "ωB97M-V_bond_orders": [0.49, 0.45, 0.45, 0.44, 0.43, 0.43, 0.43, 0.41]}], "ωB97M-V_charges_e": {"Ce": 1.53, "NO₃": -0.56, "H₂O, on average": 0.25}, "most_positive_proton": {"on": "O", "ωB97M-V_charge_e": 0.443, "B3LYP-D4_bond_length_Å": 0.972}, "ωB97M-V_levels_eV": {"highest filled": -11.012, "lowest empty": -3.531}, "ωB97M-V_dipole_D": 27.25, "ωB97M-V_SMD_solvation_energy_kJ_per_mol": -1983.7, "B3LYP-D4_zero_point_energy_kJ_per_mol": 558.7, "symmetry_number": 1, "searched": {"relaxations by the learned potential": 704, "constitutions ranked by DFT": 45, "forms that DFT began to relax": 17}, "other_forms": [{"form": "[Ce(NO₃)(H₂O)₇]³⁺", "spin": "singlet", "shape": "capped square antiprismatic", "donors": {"O of NO₃": 2, "H₂O": 7}, "free_energy_above_it_with_no_outer_waters_kJ_per_mol": {"ωB97M-V": -15.6, "PBE0-D3(BJ)": -18.3, "r²SCAN-D4": -16.3, "LC-ωPBE-D3(BJ)": -20.8}}, {"form": "[Ce(NO₃)(H₂O)₆]³⁺", "spin": "singlet", "shape": "dodecahedral", "donors": {"O of NO₃": 2, "H₂O": 6}, "free_energy_above_it_with_no_outer_waters_kJ_per_mol": {"ωB97M-V": -5.1, "PBE0-D3(BJ)": -13.8, "r²SCAN-D4": -3.9, "LC-ωPBE-D3(BJ)": -18.0}}], "B3LYP-D4_harmonic_wavenumbers_cm⁻¹": "37 66 68 81 106 108 117 120 128 130 139 143 156 159 167 171 173 185 188 193 203 210 213 220 231 242 244 257 262 268 274 279 290 316 365 368 375 380 385 395 428 443 532 544 551 562 567 579 620 651 699 750 822 842 1060 1305 1507 1549 1554 1555 1560 1564 1578 1588 1596 3435 3722 3725 3729 3729 3730 3730 3734 3775 3808 3808 3809 3812 3814 3814 3815", "B3LYP-D4_atoms_Å": "Ce 0.000 0.000 0.000; O -1.643 1.384 -0.988; N -1.726 2.175 -2.008; O -0.766 2.909 -2.271; O -2.763 2.170 -2.654; O 2.134 0.111 1.222; O -2.215 -0.100 1.123; O -0.128 1.720 1.742; O -1.392 -1.808 -0.906; O 0.224 -0.075 -2.457; O 1.308 1.857 -0.833; O 1.571 -1.772 -0.692; O -0.060 -1.622 1.839; H 0.728 2.461 -1.356; H 2.815 -0.556 1.032; H 2.093 0.198 2.189; H -2.232 -0.223 2.087; H -2.802 0.651 0.930; H 0.673 2.212 1.991; H -0.578 1.483 2.571; H -2.201 -1.966 -0.391; H -0.970 -2.675 -1.037; H 1.111 0.088 -2.820; H -0.121 -0.862 -2.912; H 1.771 2.397 -0.171; H 1.386 -2.224 -1.533; H 1.737 -2.475 -0.039; H 0.783 -2.028 2.101; H -0.696 -2.351 1.739", "forms_compared_with_outer_waters": {"about": "Each is from its own search, and as DFT left it. Their free energies are by ωB97M-V and B3LYP-D4's vibrations, since the learned potential's were in doubt here.", "forms": [{"form": "[Ce(NO₃)(H₂O)₈]³⁺", "spin": "singlet", "shape": "capped square antiprismatic", "donors": {"O of NO₃": 1, "H₂O": 8}, "free_energy_kJ_per_mol": 0}, {"form": "[Ce(NO₃)(H₂O)₇]³⁺", "spin": "singlet", "shape": "capped square antiprismatic", "donors": {"O of NO₃": 2, "H₂O": 7}, "free_energy_kJ_per_mol": 2}]}, "its_clusters_with_outer_waters": [{"hydrogen_bonds_given_to_the_outer_waters": 14, "hydrogen_bonds_taken_from_them": 3, "ωB97M-V_charge_on_them_e": 0.94, "B3LYP-D4_bonds_to_the_centre_Å": {"O of NO₃": [2.449], "H₂O": [2.376, 2.43, 2.434, 2.449, 2.47, 2.484, 2.486, 2.524]}, "ωB97M-V_chemical_potential_less_that_with_no_outer_waters_kJ_per_mol": -62.3}], "the_first_cluster's_B3LYP-D4_atoms_Å": "Ce 0.000 0.000 0.000; O -1.405 1.830 -0.819; N -1.302 2.758 -1.690; O -0.218 3.356 -1.820; O -2.288 3.046 -2.365; O 2.006 -0.334 1.228; O -2.268 0.152 1.098; O -0.001 1.520 1.947; O -1.715 -1.300 -1.137; O 0.356 0.254 -2.410; O 1.592 1.842 -0.490; O 1.099 -1.964 -0.917; O -0.397 -1.847 1.616; H 1.070 2.552 -0.939; H 2.729 -0.965 0.969; H 2.130 -0.144 2.193; H -2.455 -0.463 1.823; H -2.494 1.055 1.442; H 0.855 2.004 2.078; H -0.156 0.961 2.762; H -2.136 -1.990 -0.562; H -1.444 -1.725 -1.983; H 1.280 0.471 -2.683; H 0.062 -0.511 -2.961; H 1.983 2.244 0.331; H 1.948 -1.836 -1.417; H 1.288 -2.662 -0.246; H 0.355 -2.487 1.638; H -1.207 -2.376 1.380; O -0.719 -1.949 -3.599; H -0.162 -2.729 -3.751; H -1.286 -1.875 -4.383; O -0.335 -0.230 3.948; H -0.450 -0.931 3.273; H 0.625 -0.249 4.146; O 3.515 -1.639 -2.064; H 3.483 -0.702 -2.377; H 3.769 -2.179 -2.828; O 3.948 -2.080 0.593; H 3.998 -1.972 -0.387; H 4.835 -1.897 0.939; O 2.342 2.832 1.889; H 3.116 2.470 2.348; H 2.353 3.813 2.036; O 1.715 -3.550 1.237; H 1.733 -4.519 1.237; H 2.647 -3.244 1.174; O -2.650 -2.994 0.738; H -2.784 -3.946 0.620; H -3.448 -2.646 1.216; O 2.244 5.516 2.208; H 3.057 5.977 1.948; H 2.081 5.803 3.120; O 2.450 0.026 3.884; H 2.778 0.903 4.141; H 3.096 -0.603 4.242; O -2.529 2.706 1.973; H -2.861 2.824 2.876; H -1.558 2.613 2.068; O 3.001 0.943 -2.671; H 2.796 1.434 -1.846; H 3.396 1.579 -3.287; O -4.763 -1.886 2.018; H -4.815 -0.956 1.744; H -4.653 -1.849 2.982"}], "run_times": ["a search by a learned potential (OrbMol-v2, with a cheap continuum), with single points by B3LYP-D4 in C-PCM water in PySCF, 4 runs (3 to 31 atoms): 18 to 672 s each on 8 vCPUs (AMD EPYC, Intel Xeon).", "relaxation of the likeliest forms by B3LYP-D4 in C-PCM water, in PySCF, 4 runs (26 to 31 atoms): 1,112 to 2,878 s each on 16 vCPUs (AMD EPYC, Intel Xeon).", "a search by a learned potential (OrbMol-v2, with a cheap continuum), with single points and forces by B3LYP-D4 in C-PCM water in PySCF, 3 runs (29 to 31 atoms): 611 to 1,504 s each on 8 vCPUs (AMD EPYC).", "relaxation of the likeliest forms by B3LYP-D4 in C-PCM water, in PySCF, 2 runs (3 to 4 atoms): 17 to 21 s each on 4 vCPUs (AMD EPYC).", "vibrations by B3LYP-D4 in C-PCM water, in PySCF, 2 runs (3 to 4 atoms): 5 to 14 s each on 4 vCPUs (AMD EPYC, Intel Xeon).", "def2-TZVPD single points in PySCF, in four functionals in SMD water, and in ωB97M-V also in C-PCM and a vacuum, 4 runs (3 to 25 atoms): 11 to 1,444 s each on 4 vCPUs (AMD EPYC, Intel Xeon).", "def2-TZVPD single points in PySCF, in four functionals in SMD water, and in ωB97M-V also in C-PCM and a vacuum, 7 runs (26 to 31 atoms): 669 to 1,293 s each on 8 vCPUs (AMD EPYC, Intel Xeon).", "vibrations by B3LYP-D4 in C-PCM water, in PySCF, 4 runs (23 to 28 atoms): 1,086 to 1,574 s each on 16 vCPUs (AMD EPYC).", "a search of outer waters by a learned potential (OrbMol-v2, with a cheap continuum), 9 runs (40 to 65 atoms): 620 to 2,029 s each on 32 vCPUs (AMD EPYC, Intel Xeon).", "relaxation with outer waters by B3LYP-D4 in C-PCM water, in PySCF, 11 runs (61 to 65 atoms): 972 to 3,127 s each on 32 vCPUs (AMD EPYC, Intel Xeon).", "a search of outer waters by a learned potential (OrbMol-v2, with a cheap continuum), with a closed-shell stand-in for the centre, 6 runs (61 to 65 atoms): 1,114 to 2,277 s each on 32 vCPUs (AMD EPYC, Intel Xeon).", "relaxation with outer waters in PySCF, with no result as it ran out of memory: 476 s on 16 vCPUs (AMD EPYC).", "relaxation with outer waters by B3LYP-D4 in C-PCM water, in PySCF (64 atoms): 1,196 s on 60 vCPUs (AMD EPYC).", "def2-TZVPD single points in PySCF, in three functionals in SMD water, 6 runs (61 to 65 atoms): 1,288 to 2,083 s each on 32 vCPUs (AMD EPYC, Intel Xeon).", "vibrations with outer waters by B3LYP-D4 in C-PCM water, in PySCF, 20 runs (40 to 65 atoms): 1,091 to 8,328 s each on 32 vCPUs (AMD EPYC, Intel Xeon).", "relaxation with outer waters by B3LYP-D4 in C-PCM water, in PySCF, 3 runs (40 atoms): 320 to 703 s each on 16 vCPUs (AMD EPYC, Intel Xeon).", "def2-TZVPD single points in PySCF, in three functionals in SMD water, 3 runs (40 atoms): 1,095 to 1,129 s each on 8 vCPUs (Intel Xeon).", "a search by a learned potential (OrbMol-v2, with a cheap continuum and a closed-shell stand-in for the centre), with single points and forces by B3LYP-D4 in C-PCM water in PySCF (29 atoms): 1,432 s on 8 vCPUs (AMD EPYC).", "vibrations by B3LYP-D4 in C-PCM water, in PySCF (29 atoms): 1,232 s on 32 vCPUs (AMD EPYC)."]}